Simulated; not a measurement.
{"formula": "AgNiO(AsO4)", "space_group": "P-1", "property": "relaxed structure and formation energy", "method": {"name": "r²SCAN+U (U = 2.4 eV on Ni)", "program": "dft", "known_error": "On oxides and halides with a U in our tests, it missed measured formation enthalpies by 0.03 eV per atom and volumes by 1% on average. Its competing phases and elements may have used one too. Put on one zero, their energies agreed within 0.13 meV per atom in nine of ten, but about one magnetic run in fifty ended in another state."}, "notes": ["The hull is built from a list of measured and predicted phases of these elements, in the same method. Most of those were relaxed by a learned potential and then loosely by DFT, which in a few left the potential's cell as it was.", "The energies of the metals with a U, and of O₂, F₂ and Cl₂, each have a shift that is fitted to measured formation enthalpies.", "A label such as O1 counts that element's sites, in the structure's order.", "The formation energy is relative to fcc Ag, Ni's fitted energy, black As (not its usual form) and O₂'s fitted energy.", "Our list of phases has no other structure of this formula, so none was compared.", "Its gap is called direct or indirect in the zone of the magnetic cell, which is twice as large as the crystal's primitive cell and folds its bands.", "r²SCAN+U can choose the wrong magnetic order, or give one to a crystal that really has none."], "caution": "Some of these results are doubtful; see the notes after them.", "structure": {"cell": {"a": 5.02, "b": 6.524, "c": 6.723, "alpha": 109.74, "beta": 99.63, "gamma": 105.07}, "sites": [["Ag", "2i", 0.107, 0.0437, 0.2701], ["Ni", "2i", 0.3383, 0.7519, 0.8725], ["As", "2i", 0.3264, 0.6044, 0.3062], ["O", "2i", 0.0612, 0.3733, 0.3008], ["O", "2i", 0.186, 0.7241, 0.1451], ["O", "2i", 0.2901, 0.0449, 0.9511], ["O", "2i", 0.3946, 0.459, 0.7708], ["O", "2i", 0.4433, 0.7982, 0.5741]], "relaxed_in": "r²SCAN+U (U = 2.4 eV on Ni)", "before_relaxation": {"source": "a calculated one from the Open Quantum Materials Database", "space_group": "P-1", "cell": {"a": 5.038, "b": 6.467, "c": 6.596, "alpha": 107.96, "beta": 99.13, "gamma": 105.92}, "sites": [["Ag", "2i", 0.1096, 0.0444, 0.2646], ["Ni", "2i", 0.3319, 0.7447, 0.8704], ["As", "2i", 0.338, 0.6105, 0.3123], ["O", "2i", 0.0728, 0.3739, 0.3157], ["O", "2i", 0.1717, 0.7217, 0.1426], ["O", "2i", 0.2865, 0.0528, 0.9412], ["O", "2i", 0.3754, 0.4399, 0.7648], ["O", "2i", 0.4464, 0.8096, 0.5824]]}}, "values": {"formation_energy_eV_per_atom": -0.923, "energy_above_hull_meV_per_atom": 120, "band_gap_eV": 0.48, "gap_is_direct": false, "least_direct_gap_eV": 0.6, "density_g_per_cm3": 5.56, "volume_Å3_per_atom": 12.01, "magnetic_order": "antiferromagnetic", "kind_of_order_is_decided_in_this_method": true, "net_moment_μB_per_formula_unit": 0.0, "dimensions_of_bonding": 3, "is_polar": false, "nearest_neighbours_Å": {"As–O": 1.67, "Ni–O": 1.89, "Ag–O": 2.09}, "neighbours": {"Ag": "5 O (4 at 2.09 to 2.17 and 1 at 2.47 Å)", "Ni": "6 O at 1.89 to 2.25 Å [NiO₆ octahedron, uneven bonds, angles 78 to 102°]", "As": "4 O at 1.67 to 1.72 Å [AsO₄ tetrahedron, angles 105 to 115°]", "O1 and O2": "1 As at 1.70 to 1.72 Å, 1 Ni at 1.94 to 2.14 Å and 1 Ag at 2.14 to 2.17 Å", "O3": "2 Ni at 1.89 and 1.90 Å and 2 Ag at 2.09 and 2.47 Å", "O4": "1 As at 1.67 Å and 1 Ni at 1.91 Å (As–O–Ni 129°)", "O5": "1 As at 1.71 Å, 1 Ag at 2.13 Å and 1 Ni at 2.25 Å"}, "shortest_distances_of_other_pairs_Å": {"Ni–Ni": 2.94, "Ag–Ni": 3.06, "Ag–Ag": 3.41}, "lowest_mixture_of_other_formulas": [{"formula": "Ni3(AsO4)2", "space_group": "Cmce", "share_of_atoms": 0.542, "formation_energy_eV_per_atom": -1.414, "structure_is_from": "the Materials Project"}, {"formula": "Ag3AsO4", "space_group": "C2/c", "share_of_atoms": 0.333, "formation_energy_eV_per_atom": -0.831, "structure_is_by_analogy": true}, {"formula": "O2", "share_of_atoms": 0.125}], "energy_above_that_mixture_meV_per_atom": 120}, "notes_on_the_results": {"notes": ["DFT reaches this structure both by itself and after a learned potential has taken the relaxation's first steps. No distortion of lower symmetry was looked for, except any that an order of spins or orbitals brings, so the crystal may be unstable against one.", "Through its 5 O, Ag shares edges with 1 Ag and 3 Ni, and corners with 1 Ni and 3 As. Through its 6 O, Ni shares edges with 3 Ag and 1 Ni, and corners with 1 Ag and 4 As. Through its 4 O, As shares corners with 3 Ag and 4 Ni.", "Occupations of the d shells' natural orbitals, out of 1 for each spin, with U = 2.4 eV on Ni: Ni, majority 1.00 × 3, 0.99, 0.76 and minority 1.00, 0.99 × 2, 0.26, 0.15.", "The electrons with a U may settle in several states, and this is the lowest that a search found in this cell.", "The crystal has moments on Ag, which has no U, and in our tests on such compounds the gap in r²SCAN+U was typically a third of HSE06's."]}, "run_times": {"relaxation_and_ground_state": ["The learned potential PET-OMat, first guess at the structure, which DFT may not use (16 atoms): 15 s on 4 vCPUs (AMD EPYC).", "r²SCAN+U single point, 29 runs (spin-polarised): from 9 s (32 atoms, 18 k-points, light settings) to 63 s (32 atoms, 120 k-points) on 16 vCPUs (AMD EPYC), summing to 12 min.", "r²SCAN+U single point, 3 runs (16 atoms): from 21 s (96 k-points, light settings) to 40 s (48 k-points, spin-polarised) on 4 vCPUs (AMD EPYC), summing to 85 s.", "r²SCAN+U search for the lowest filling of the orbitals, 3 runs (spin-polarised, light settings): from 43 s (32 atoms, 8 k-points) to 78 s (16 atoms, 18 k-points) on 4 vCPUs (AMD EPYC), summing to 2.9 min.", "r²SCAN+U relaxation, 5 runs (spin-polarised): from 19 s (16 atoms, 96 k-points, 2 steps) to 94 s (32 atoms, 60 k-points, 10 steps) on 16 vCPUs (AMD EPYC), summing to 4.5 min.", "r²SCAN+U single point with band energies, 3 runs (32 atoms, 120 k-points, spin-polarised): from 62 s (bands at 30 k-points) to 2.4 min (bands at 215 k-points) on 16 vCPUs (AMD EPYC), summing to 4.5 min.", "Together these used 5.9 vCPU-hours."]}}